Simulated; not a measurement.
{"formula": "Pd", "space_group": "Fm-3m", "property": "relaxed structure and ground state", "method": {"name": "B3LYP", "program": "dft", "in_general": "The crystal is relaxed with density functional theory in a plane-wave PAW code, using B3LYP, a hybrid functional that was fitted to molecules, with a fifth of exact exchange, with spin. DFT starts from a learned potential's guess (PET-MAD or PET-OMat) where that lies near the starting structure, and from the starting structure too where the guess goes far. A few collinear magnetic orders are tried wherever a moment survives, and the relaxation keeps the starting symmetry unless such an order lowers it. All this is at 0 K, for perfectly ordered crystals, without zero-point energy, spin–orbit coupling, a Hubbard U or long-range dispersion forces. Here r²SCAN relaxes each crystal first and searches its magnetic orders. B3LYP then relaxes it again on a coarser k-mesh, and its energy is corrected to the usual mesh by the change that r²SCAN shows between the two. In HSE06, where we tested it, that leaves an error of about 2 meV per atom in an insulator, and up to 20 in a metal. Where both functionals give a crystal no moments and a gap of over 0.15 eV, and r²SCAN shows that the coarser mesh displaces its structure, that is corrected in the same way.", "caveats": ["In a magnetic alloy or element, B3LYP has several states of the d orbitals, and one of lower symmetry may lie below this one. In our tests in HSE06 one did in four of eight such metals, by 0.04 to 0.21 eV per atom."]}, "notes": ["In a magnetic alloy or element, B3LYP has several states of the d orbitals, and one of lower symmetry may lie below this one. In our tests in HSE06 one did in four of eight such metals, by 0.04 to 0.21 eV per atom.", "B3LYP began from r²SCAN's result, and ran on a coarser k-mesh. Its energy is corrected to the usual mesh by the change that r²SCAN shows between the two, which in a metal leaves it uncertain by 5 to 20 meV per atom."], "structure": {"cell": {"a": 3.991}, "sites": [["Pd", "4a", 0, 0, 0]], "relaxed_in": "B3LYP", "starting_structure": "a measured one from the Crystallography Open Database", "before_relaxation": {"space_group": "Fm-3m", "cell": {"a": 3.893}, "sites": [["Pd", "4a", 0, 0, 0]]}}, "values": {"volume_Å3_per_atom": 15.89, "density_g_per_cm3": 11.12, "formation_energy_eV_per_atom": 0.0, "band_gap_eV": 0.0, "magnetic_order": "ferromagnetic", "net_spin_moment_μB_per_formula_unit": 0.45, "largest_atomic_spin_moment_μB": 0.48}, "measured": ["Measured at an unlisted temperature: a = 3.890 Å (Wyckoff, Crystal Structures, volume 1, 1963; COD 9008478). The relaxed volume is 8.0% larger.", "The calculation began from the structure of COD 9009820 (Ellner, Journal of the Less Common Metals, 1981, doi:10.1016/0022-5088(81)90140-5)."], "notes_on_the_results": {"notes": ["Relaxed Pd: space group Fm-3m, 1 atom in the primitive cell, 15.89 Å³ per atom, 11.12 g/cm³", "Neighbours: Pd has 12 Pd at 2.82 Å [cuboctahedron].", "Formation energy: 0.000 eV per atom, from fcc Pd (space group Fm-3m, ferromagnetic in the lowest state that our search found in B3LYP, unlike the real metal).", "Magnetism: ferromagnetic, with a net moment of 0.45 μB per formula unit (μ₀M = 0.331 T). The moments within atomic spheres, whose radii are about 0.4 of each atom's shortest bond and so grow with it, are Pd 0.48 μB. This order is the lowest that a search in r²SCAN found from seven collinear starts. In r²SCAN itself, the best order with opposed spins lies 11.7 meV per Pd above parallel spins.", "r²SCAN had relaxed the crystal to 14.97 Å³ per atom.", "Band gap (B3LYP): none, so it is a metal."]}, "run_times": {"this_calculation": ["r²SCAN single point, 13 runs: from 3 s (1 atom, 14×14×14 k-mesh) to 10 s (4 atoms, 1,024 k-points, spin-polarised, light settings) on 4 vCPUs, summing to 79 s.", "r²SCAN relaxation, 3 runs (1 atom): from 6 s (24×24×24 k-mesh, 6 steps) to 12 s (24×24×24 k-mesh, spin-polarised, 4 steps) on 4 vCPUs (AMD EPYC), summing to 25 s.", "B3LYP single point, 3 runs (1 atom, 14×14×14 k-mesh): from 24 s to 52 s (spin-polarised) on 16 vCPUs, summing to 1.8 min.", "B3LYP relaxation, 2 runs (1 atom, 14×14×14 k-mesh, 7 steps): 82 s and 2.8 min (spin-polarised) on 16 vCPUs.", "Together these used 1.7 vCPU-hours."]}}